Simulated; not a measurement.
{"formula": "FrAs4O6Cl", "space_group": "P6/mmm", "property": "refractive index and optical absorption", "method": {"name": "r²SCAN+rVV10 by independent particles, moved to HSE06's gap, without excitons, local fields, phonons or spin–orbit coupling", "program": "dft", "known_error": "In our tests on 54 crystals with direct gaps over 1.2 eV, it missed the refractive index measured below the gap by 3% on average, while Abbe numbers were about a quarter too high, and absorption near the edge was often only half the measured."}, "notes": ["Local fields would lower the index and the absorption most for light polarised perpendicular to its layers. In our tests on four layered semiconductors, that index less the one within the layers was 0.2 to 0.6 too high, so a large birefringence may be half the real one, and a small one many times too small or of the wrong sign.", "The remaining notes are on the crystal's structure and ground state.", "Nearly all the compounds of Fr from which the hull is built are copies of like elements' compounds, so a missing competing phase is likelier than usual.", "The gap in r²SCAN+rVV10 is typically 20 to 30% too narrow, by our tests."], "structure": {"cell": {"a": 5.261, "c": 9.635}, "sites": [["Fr", "1a", 0, 0, 0], ["As", "4h", "1/3", "2/3", 0.3124], ["O", "6i", 0.5, 0, 0.2114], ["Cl", "1b", 0, 0, 0.5]], "relaxed_in": "r²SCAN+rVV10", "starting_structure": "a guess, made by putting other elements into another crystal's structure, with its cell estimated from like compounds, by learned potentials and a fit to DFT's volumes"}, "values": {"refractive_index_at_long_wavelengths": 1.88, "electronic_permittivity": 3.55, "refractive_index_at_589_nm": 1.93, "refractive_index_at_589_nm_by_polarisation": {"across c": 1.97, "along c": 1.84}, "birefringence_at_long_wavelengths": 0.12, "birefringence_at_589_nm": 0.134, "abbe_number": 29, "onset_of_direct_absorption_at_1_per_μm_eV": 4.91, "onset_above_band_gap_eV": 0.21, "onset_of_direct_absorption_at_10_per_μm_eV": 4.98, "direct_absorption_at_589_nm_per_μm": 0, "efficiency_of_an_ideal_solar_cell_0.5_μm_thick_by_direct_absorption_percent": 0.0}, "ground_state": {"method": "r²SCAN+rVV10", "program": "dft", "energy_above_hull_meV_per_atom": 0, "magnetic_order": "none"}, "notes_on_the_results": {"notes": ["Every transition is moved up by 0.79 eV, which makes the least direct gap 4.83 eV, as in HSE06. The band gap in HSE06 is 4.71 eV, and without phonons nothing is absorbed between the two.", "The transition across r²SCAN+rVV10's least direct gap, at Γ, is allowed: its Kane energy 2|p|²/m is 1.48 eV, as a mean over polarisations (0.00 across c and 4.4 along c).", "Some polarisation reaches 1 per μm at 4.84 eV, and at 4.93 eV all of them do, a spread of 0.08 eV. By axis, it is first reached at 4.93 eV across c and 4.84 eV along c.", "Up to 12 eV, the mean ε₂, smoothed by 0.1 eV, has 7 peaks, of which the lowest in energy and the most prominent are 2.6 at 5.1 eV, 5.1 at 7.5 eV, 3.5 at 8.6 eV and 3.3 at 9.3 eV.", "The onsets share the error of HSE06's gap. In our tests on crystals other than halides to which it gave 4 to 6 eV, HSE06 missed 14 measured band gaps by 0.4 eV on average, nearly always too narrow, and 28 edges of absorption by as much, either way."]}, "run_times": {"this_property": ["HSE06 single point with band energies (12 atoms, 32 k-points, bands at 4 k-points): 26 s on 16 vCPUs (Intel Xeon).", "r²SCAN+rVV10 single point with independent-particle optics, 2 runs (12 atoms, 81 k-points): 37 s (1 k-point for the optics, 25 empty bands) and 9.1 min (46 empty bands, k·p interpolation between the k-points) on 4 vCPUs (Intel Xeon).", "Together these used 46 vCPU-minutes."]}}